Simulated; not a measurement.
{"formula": "C16H17ClN2O3", "space_group": "P-1", "property": "orbital make-up of the electronic states", "method": {"name": "r²SCAN+rVV10, with Löwdin's projections of the states", "program": "our DFT code", "known_error": "In our tests on 61 crystals, our DFT code and VASP agreed within 0.05 eV on a centre and 1 point on a share nine times in ten, but another choice of orbitals often changes a share by 10 to 60% of itself, and typically moves a centre by 0.1 eV, or by 0.3 for an early metal's d and 0.7 for a metal's p."}, "notes": ["Our DFT code projects the states on free atoms' orbitals, made orthogonal by Löwdin's method, and our own script averages over energy, so counts and shares are approximate.", "A shell's centre is the mean energy of the middle 80% of its filled states, over all its element's atoms, and its marks are the means around their 10% and 90% points. Its count includes its share of the bonds, so a formally empty shell has one too.", "Energies are from the valence-band top, and states are counted down to −12 eV. A shell may have gaps between its marks, so its centre is a mean and needn't be a level. Weight in a distant band can pull a mark far out, and the centre too.", "The shares of the highest filled and the lowest empty state are means over any states that are degenerate with them. Those within 0.3 eV can differ, since a flatter band nearby can outweigh that state.", "The rest of the states lies in shells that aren't named, such as most elements' outer s, or in no orbital, as between the atoms.", "The remaining notes are on the crystal's structure and ground state.", "In a crystal of molecules, the gap in r²SCAN+rVV10 was typically 35 to 45% narrower than by G₀W₀ in our tests."], "caution": "Some of these results are doubtful; see the notes after them.", "values": {"filled_shells": {"C 2p": {"electrons_per_atom": 2.7, "centre_eV": -5.73, "lower_mark_eV": -9.8, "upper_mark_eV": -2.1}, "H 1s": {"electrons_per_atom": 0.6, "centre_eV": -6.54, "lower_mark_eV": -10.3, "upper_mark_eV": -3.9}, "O 2p": {"electrons_per_atom": 4.6, "centre_eV": -4.66, "lower_mark_eV": -8.6, "upper_mark_eV": -2.2}, "N 2p": {"electrons_per_atom": 3.6, "centre_eV": -5.83, "lower_mark_eV": -10.1, "upper_mark_eV": -0.9}, "Cl 3p": {"electrons_per_atom": 5.0, "centre_eV": -4.36, "lower_mark_eV": -7.7, "upper_mark_eV": -2.5}}, "shares_within_0.3_eV_of_the_valence_band_top_percent": {"C 2p": 47, "N 2p": 40, "H 1s": 10, "O 2p": 1, "the rest": 2}, "shares_within_0.3_eV_of_the_conduction_band_bottom_percent": {"C 2p": 76, "O 2p": 9, "N 2p": 7, "Cl 3p": 2, "H 1s": 1, "the rest": 5}, "shares_of_the_highest_filled_state_percent": {"C 2p": 48, "N 2p": 40, "H 1s": 9, "the rest": 2}, "shares_of_the_lowest_empty_state_percent": {"C 2p": 77, "O 2p": 10, "N 2p": 5, "Cl 3p": 2, "the rest": 6}}, "structure": {"cell": {"a": 7.117, "b": 8.1, "c": 12.804, "alpha": 87.96, "beta": 80.44, "gamma": 76.37}, "sites": [["C", "2i", 0.0243, 0.2381, 0.4732], ["C", "2i", 0.0302, 0.6164, 0.3574], ["C", "2i", 0.0485, 0.4575, 0.7251], ["C", "2i", 0.0724, 0.0821, 0.3083], ["C", "2i", 0.0962, 0.3056, 0.5541], ["C", "2i", 0.179, 0.7516, 0.5133], ["C", "2i", 0.2317, 0.6032, 0.3463], ["C", "2i", 0.2729, 0.1632, 0.0216], ["C", "2i", 0.3032, 0.6716, 0.4253], ["C", "2i", 0.314, 0.1576, 0.9117], ["C", "2i", 0.3219, 0.6544, 0.9139], ["C", "2i", 0.3571, 0.1391, 0.3794], ["C", "2i", 0.3931, 0.2267, 0.0761], ["C", "2i", 0.406, 0.7275, 0.0883], ["C", "2i", 0.4452, 0.7193, 0.9778], ["C", "2i", 0.4726, 0.2127, 0.8559], ["H", "2i", 0.0107, 0.978, 0.345], ["H", "2i", 0.0412, 0.8297, 0.7275], ["H", "2i", 0.0791, 0.5665, 0.9177], ["H", "2i", 0.1325, 0.5999, 0.0436], ["H", "2i", 0.1483, 0.1193, 0.0628], ["H", "2i", 0.1918, 0.0287, 0.2453], ["H", "2i", 0.2504, 0.3011, 0.5476], ["H", "2i", 0.2405, 0.8019, 0.5735], ["H", "2i", 0.272, 0.5415, 0.7511], ["H", "2i", 0.2825, 0.6856, 0.133], ["H", "2i", 0.3295, 0.5359, 0.2793], ["H", "2i", 0.3619, 0.2373, 0.1615], ["H", "2i", 0.401, 0.2582, 0.387], ["H", "2i", 0.4081, 0.052, 0.442], ["H", "2i", 0.4316, 0.0834, 0.3032], ["H", "2i", 0.4597, 0.6597, 0.4187], ["H", "2i", 0.5001, 0.2096, 0.7702], ["O", "2i", 0.047, 0.5007, 0.1862], ["O", "2i", 0.2283, 0.4761, 0.6961], ["O", "2i", 0.366, 0.6472, 0.8152], ["N", "2i", 0.1473, 0.1689, 0.3834], ["N", "2i", 0.1641, 0.6062, 0.9638], ["Cl", "2i", 0.1651, 0.078, 0.8423]], "relaxed_in": "r²SCAN+rVV10", "starting_structure": "a measured one from the Crystallography Open Database"}, "ground_state": {"method": "r²SCAN+rVV10", "program": "our DFT code", "energy_above_hull_meV_per_atom": 191, "magnetic_order": "none"}, "notes_on_the_results": {"notes": ["What a shell has below the lowest energy that is counted, as in the 2s bands of N, O and F, is left out, so its count can be short. That limit may run through a band here, so the marks and centres of H 1s and N 2p may depend on it.", "The remaining notes are on the crystal's structure and ground state.", "Its volume ends 6% smaller than in the measured structure from which it began. The calculation leaves out thermal and zero-point expansion."]}, "run_times": {"this_property": ["Our DFT code, r²SCAN+rVV10 single point with density of states (78 atoms, 48 k-points, 280-point k-mesh for the density of states): 2.3 min on 16 vCPUs (AMD EPYC)."]}}